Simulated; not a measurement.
{"formula": "Rh2Ga3", "space_group": "I4/mmm", "property": "Bader charges", "method": {"name": "r²SCAN, with Bader's analysis of the density", "program": "our DFT code", "known_error": "In our tests on over 100 crystals, our DFT code's and VASP's mean charges of an element differed by 0.01 e in the median, and by about 0.3 e at most, in perchlorates, where our DFT code's match a calculation with all the electrons."}, "notes": ["Sites are numbered by element in the order of the structure's list, and are given only where an element's atoms differ by 0.05 e or more.", "A Bader charge is not an oxidation state: in a salt it's usually smaller, and in an alloy it also counts how the atoms share the space.", "Our own script averages the atoms' charges, and gives any maximum of the density on a bond between two like atoms of a non-metal or metalloid to those atoms.", "Electrons between the atoms, as in an electride, count as an atom's unless the density has a maximum there."], "structure": {"cell": {"a": 3.157, "c": 14.064}, "sites": [["Rh", "4e", 0, 0, 0.3954], ["Ga", "2a", 0, 0, 0], ["Ga", "4e", 0, 0, 0.1966]], "relaxed_in": "r²SCAN", "starting_structure": "a calculated one from the Alexandria database"}, "values": {"mean_charges_e": {"Rh": -0.7, "Ga": 0.47}, "charges_of_unlike_sites_e": {"Ga1": 0.57, "Ga2": 0.42}, "mean_basin_volumes_Å3": {"Rh": 16.9, "Ga": 12.1}}, "ground_state": {"method": "r²SCAN", "program": "our DFT code", "energy_above_hull_meV_per_atom": 103, "magnetic_order": "none"}, "run_times": {"this_property": ["Our DFT code, r²SCAN single point with Bader charges (5 atoms, 1,600 k-points): 13 s on 4 vCPUs (AMD EPYC)."]}}